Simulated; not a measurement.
{"formula": "TiZn12", "space_group": "I4/mmm", "property": "relaxed structure and formation energy", "method": {"name": "r²SCAN", "program": "dft", "known_error": "On alloys and other crystals with few anions or none in our tests, it missed measured formation enthalpies by 0.05 eV per atom and volumes by 1.5% on average. Its competing phases and elements may have used any of our builds. Put on one zero, their energies agreed within 0.13 meV per atom in nine of ten, but about one magnetic run in fifty ended in another state."}, "notes": ["A learned potential took the relaxation's first steps, and DFT finished it. No distortion of lower symmetry was looked for, except any that an order of spins or orbitals brings, so the crystal may be unstable against one.", "The hull is built from a list of measured and predicted phases of these elements, in the same method. Most of those were relaxed by a learned potential and then loosely by DFT, which in a few left the potential's cell as it was.", "In our tests the cohesive energies of 22 transition metals missed by 0.4 eV per atom on average, and a compound carries its elements' errors in proportion.", "The states at the Fermi level are averaged over about 0.1 eV.", "A label such as Zn1 counts that element's sites, in the structure's order.", "The formation energy is relative to ω-Ti (lower in r²SCAN than its usual form) and hcp Zn.", "Our list of phases has no other structure of this formula, so none was compared.", "r²SCAN can give a metal moments that are too large, or that the real one lacks, and can choose the wrong order."], "values": {"formation_energy_eV_per_atom": -0.065, "energy_above_hull_meV_per_atom": 20, "cohesive_energy_eV_per_atom": 1.78, "band_gap_eV": 0.0, "states_at_fermi_level_per_eV_per_atom": 0.21, "unenhanced_sommerfeld_coefficient_mJ_per_K2_per_mol_of_atoms": 0.49, "density_g_per_cm3": 7.41, "volume_Å3_per_atom": 14.36, "magnetic_order": "antiferromagnetic", "kind_of_order_is_decided_in_this_method": true, "net_moment_μB_per_formula_unit": 0.0, "dimensions_of_bonding": 3, "is_polar": false, "nearest_neighbours_Å": {"Zn–Zn": 2.51, "Ti–Zn": 3.0}, "neighbours": {"Ti": "20 Zn (4 at 3.00, 8 at 3.12 and 8 at 3.29 Å)", "Zn1": "10 Zn (4 at 2.51, 2 at 2.54 and 4 at 2.63 Å) and 2 Ti at 3.29 Å [icosahedron]", "Zn2": "13 Zn at 2.58 to 3.13 Å and 1 Ti at 3.00 Å", "Zn3": "10 Zn at 2.51 to 2.81 Å and 2 Ti at 3.12 Å [distorted icosahedron]"}, "lowest_mixture_of_other_formulas": [{"formula": "TiZn16", "space_group": "Cmcm", "share_of_atoms": 0.67, "formation_energy_eV_per_atom": -0.068, "structure_is_from": "the Materials Project"}, {"formula": "Ti5Zn39", "space_group": "C2/m", "share_of_atoms": 0.33, "formation_energy_eV_per_atom": -0.119, "structure_is_by_analogy": true}], "energy_above_that_mixture_meV_per_atom": 20}, "structure": {"cell": {"a": 8.57, "c": 5.083}, "sites": [["Ti", "2a", 0, 0, 0], ["Zn", "8f", 0.25, 0.25, 0.25], ["Zn", "8i", 0.3495, 0, 0], ["Zn", "8j", 0.2892, 0.5, 0]], "relaxed_in": "r²SCAN", "before_relaxation": {"source": "a guess, made by putting other elements into another crystal's structure, and relaxing or resizing it with learned potentials", "space_group": "I4/mmm", "cell": {"a": 8.516, "c": 5.128}, "sites": [["Ti", "2a", 0, 0, 0], ["Zn", "8f", 0.25, 0.25, 0.25], ["Zn", "8i", 0.3495, 0, 0], ["Zn", "8j", 0.2889, 0.5, 0]]}}, "notes_on_the_results": {"notes": ["The relaxed crystal is itself among the listed phases, one built by analogy with a form of TiBe₁₂."]}, "run_times": {"relaxation_and_ground_state": ["The learned potential PET-MAD, first guess at the structure, which DFT may not use (13 atoms): 13 s on 4 vCPUs (AMD EPYC).", "r²SCAN single point, 4 runs (13 atoms): from 6 s (160 k-points, light settings) to 24 s (160 k-points, spin-polarised, light settings) on 4 vCPUs, summing to 67 s.", "r²SCAN single point, 5 runs (spin-polarised): from 7 s (26 atoms, 80 k-points, light settings) to 25 s (26 atoms, 96 k-points, light settings) on 16 vCPUs (AMD EPYC), summing to 70 s.", "r²SCAN relaxation, 2 runs (spin-polarised): 7 s (13 atoms, 180 k-points, 4 steps) and 27 s (26 atoms, 250 k-points, 5 steps) on 16 vCPUs (AMD EPYC).", "r²SCAN single point with band energies (26 atoms, 250 k-points, bands at 74 k-points, spin-polarised): 92 s on 16 vCPUs (Intel Xeon).", "Together these used 58 vCPU-minutes."]}}